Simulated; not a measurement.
{"series": "Ga on the Al site of amorphous Al₂O₃ in a stack of Al₂O₃ on Al₀.₂₅Ga₀.₇₅N(0001), by its depth at interface 1, the Ga face, (0001), of Al₀.₂₅Ga₀.₇₅N under Al₂O₃", "what_changes": "its depth, and with it the local bonds and strain, and the potential of any built-in field, which in a glass is an accident of this small cell", "about": "These values are gathered from the members' own records, and the series may have further members that aren't given here. A pair of members is compared in the methods that have both. The methods disagree on it if two put it in opposite orders, each by more than any stated margin, and it's otherwise too close to tell if one is within that margin. Signs are counted likewise. A percentage is null where the mean size is within the margin. Agreement between methods doesn't show that they're right.", "quantities": [{"quantity": "the level 0/−1, in eV over the valence edge of Al₀.₂₅Ga₀.₇₅N", "methods_and_checks": ["Plane-wave PAW DFT, with waves that fade out about a cutoff of 510 eV and end at 561, the one k-point (¼, ¼, ¼) and 0.01 eV of Gaussian smearing. The meta-GGA r²SCAN and the screened hybrid HSE06 each relaxed all the atoms, at a fixed lattice. Each cell is a periodic stack of 200 to 350 atoms or so, and a charge's images are corrected for in a model of layered dielectrics. Each charge has the lowest form that a search found near that site with the charge kept at the defect. Where a level lies outside the stack's gap, one of its charges is only metastable, and may lie several eV over a form that gives its carrier to the bands. A layer's band edges are calculated apart, in the same functional on a k-mesh, and lined up by the potential at its inner atoms. They are the bulk material's, and lack a thin layer's confinement, though a monolayer's are those of the lone sheet. A crystal's have r²SCAN's shift from spin–orbit coupling, which nothing else has, and a glass's lie in the tails of its bands. Against 10 measured levels of dangling bonds at Si and SiC under SiO₂, HSE06 was 0.58 eV off on average (28% of the gap). That failed our check, as it did no better between like cases than predicting no change. On Si its +1/0 levels were on average 0.31 eV too low (28%), and its 0/−1 levels 0.13 eV too high (12%). On SiC those of a C adatom over a second-layer C, which may not be the measured centre, were 2.01 eV too high (62%). On the hollow site, which was tried afterwards, its +1/0 level was 0.43 eV too low (13%), and its 0/−1 level 0.92 eV too high (28%). Against 46 measured levels of main-group defects in bulk crystals, placed in the middle of such stacks' channels, HSE06 gave a value for 43, and was 0.13 eV off on average (7% of the gap). That missed our marks, but beat predicting no change between like cases. Against 24 measured levels of transition metals placed likewise, HSE06 was 0.18 eV off on average (13% of the gap). That passed our check. Against 9 measured levels in insulators, which are less surely assigned, HSE06 gave a value for 7, and was 0.54 eV off on average (8% of the insulator's calculated gap), mostly too low. That missed our marks, but beat predicting no change between like cases. Against 36 measured valence offsets at insulators, HSE06 was 0.73 eV off on average (36% of their size), mostly too low. That missed our marks, but beat predicting no change between like cases. HSE06's isotropic hyperfine couplings were a median of 22% from 9 measured ones. That missed our marks, but beat predicting no change between like cases. On Al₂O₃ on Al₀.₂₅Ga₀.₇₅N(0001): The disorder of so small a cell leaves a built-in field of about 0.6 V/nm in the film, in HSE06, which shifts its levels with depth. The Al₂O₃ has partly ordered, following the crystal, with its O in five planes, so it is no true glass, though its band edges are taken as the glass's."], "members": [{"member": "1.7 Å into the amorphous Al₂O₃ from interface 1, the Ga face, (0001), of Al₀.₂₅Ga₀.₇₅N under Al₂O₃ (at Al196, which was bonded to five O)", "note": "In HSE06 these two charges are never the lowest together.", "HSE06": 4.71, "HISS": 5.4, "TASK": 4.57}, {"member": "4.8 Å into the amorphous Al₂O₃ from interface 1, the Ga face, (0001), of Al₀.₂₅Ga₀.₇₅N under Al₂O₃ (at Al178, which was bonded to four O)", "note": "In HSE06 these two charges are never the lowest together.", "HSE06": 4.19, "HISS": 4.74, "TASK": 3.66, "r²SCAN": 3.51}], "agreement": {"margin": 0.05, "HISS against HSE06": {"on_each_member's_sign": {"agree": 2, "disagree": 0}, "on_each_pair's_order": {"agree": 1, "disagree": 0}, "mean_difference": 0.62, "mean_absolute_difference_as_percent_of_the_mean_size": 13.9, "mean_absolute_difference_in_changes_between_members_as_percent_of_their_mean_size": 26.9}, "TASK against HSE06": {"on_each_member's_sign": {"agree": 2, "disagree": 0}, "on_each_pair's_order": {"agree": 1, "disagree": 0}, "mean_difference": -0.335, "mean_absolute_difference_as_percent_of_the_mean_size": 7.5, "mean_absolute_difference_in_changes_between_members_as_percent_of_their_mean_size": 75.0}}}, {"quantity": "the level 0/−2, in eV over the valence edge of Al₀.₂₅Ga₀.₇₅N", "methods_and_checks": ["Plane-wave PAW DFT, with waves that fade out about a cutoff of 510 eV and end at 561, the one k-point (¼, ¼, ¼) and 0.01 eV of Gaussian smearing. The meta-GGA r²SCAN and the screened hybrid HSE06 each relaxed all the atoms, at a fixed lattice. Each cell is a periodic stack of 200 to 350 atoms or so, and a charge's images are corrected for in a model of layered dielectrics. Each charge has the lowest form that a search found near that site with the charge kept at the defect. Where a level lies outside the stack's gap, one of its charges is only metastable, and may lie several eV over a form that gives its carrier to the bands. A layer's band edges are calculated apart, in the same functional on a k-mesh, and lined up by the potential at its inner atoms. They are the bulk material's, and lack a thin layer's confinement, though a monolayer's are those of the lone sheet. A crystal's have r²SCAN's shift from spin–orbit coupling, which nothing else has, and a glass's lie in the tails of its bands. Against 10 measured levels of dangling bonds at Si and SiC under SiO₂, HSE06 was 0.58 eV off on average (28% of the gap). That failed our check, as it did no better between like cases than predicting no change. On Si its +1/0 levels were on average 0.31 eV too low (28%), and its 0/−1 levels 0.13 eV too high (12%). On SiC those of a C adatom over a second-layer C, which may not be the measured centre, were 2.01 eV too high (62%). On the hollow site, which was tried afterwards, its +1/0 level was 0.43 eV too low (13%), and its 0/−1 level 0.92 eV too high (28%). Against 46 measured levels of main-group defects in bulk crystals, placed in the middle of such stacks' channels, HSE06 gave a value for 43, and was 0.13 eV off on average (7% of the gap). That missed our marks, but beat predicting no change between like cases. Against 24 measured levels of transition metals placed likewise, HSE06 was 0.18 eV off on average (13% of the gap). That passed our check. Against 9 measured levels in insulators, which are less surely assigned, HSE06 gave a value for 7, and was 0.54 eV off on average (8% of the insulator's calculated gap), mostly too low. That missed our marks, but beat predicting no change between like cases. Against 36 measured valence offsets at insulators, HSE06 was 0.73 eV off on average (36% of their size), mostly too low. That missed our marks, but beat predicting no change between like cases. HSE06's isotropic hyperfine couplings were a median of 22% from 9 measured ones. That missed our marks, but beat predicting no change between like cases. On Al₂O₃ on Al₀.₂₅Ga₀.₇₅N(0001): The disorder of so small a cell leaves a built-in field of about 0.6 V/nm in the film, in HSE06, which shifts its levels with depth. The Al₂O₃ has partly ordered, following the crystal, with its O in five planes, so it is no true glass, though its band edges are taken as the glass's."], "members": [{"member": "1.7 Å into the amorphous Al₂O₃ from interface 1, the Ga face, (0001), of Al₀.₂₅Ga₀.₇₅N under Al₂O₃ (at Al196, which was bonded to five O)", "HSE06": 4.18, "HISS": 4.81, "TASK": 3.95}, {"member": "4.8 Å into the amorphous Al₂O₃ from interface 1, the Ga face, (0001), of Al₀.₂₅Ga₀.₇₅N under Al₂O₃ (at Al178, which was bonded to four O)", "HSE06": 3.79, "HISS": 4.32, "TASK": 3.5, "r²SCAN": 3.21}], "agreement": {"margin": 0.05, "HISS against HSE06": {"on_each_member's_sign": {"agree": 2, "disagree": 0}, "on_each_pair's_order": {"agree": 1, "disagree": 0}, "mean_difference": 0.58, "mean_absolute_difference_as_percent_of_the_mean_size": 14.6, "mean_absolute_difference_in_changes_between_members_as_percent_of_their_mean_size": 25.6}, "TASK against HSE06": {"on_each_member's_sign": {"agree": 2, "disagree": 0}, "on_each_pair's_order": {"agree": 1, "disagree": 0}, "mean_difference": -0.26, "mean_absolute_difference_as_percent_of_the_mean_size": 6.5, "mean_absolute_difference_in_changes_between_members_as_percent_of_their_mean_size": 15.4}}}, {"quantity": "the level −1/−2, in eV over the valence edge of Al₀.₂₅Ga₀.₇₅N", "methods_and_checks": ["Plane-wave PAW DFT, with waves that fade out about a cutoff of 510 eV and end at 561, the one k-point (¼, ¼, ¼) and 0.01 eV of Gaussian smearing. The meta-GGA r²SCAN and the screened hybrid HSE06 each relaxed all the atoms, at a fixed lattice. Each cell is a periodic stack of 200 to 350 atoms or so, and a charge's images are corrected for in a model of layered dielectrics. Each charge has the lowest form that a search found near that site with the charge kept at the defect. Where a level lies outside the stack's gap, one of its charges is only metastable, and may lie several eV over a form that gives its carrier to the bands. A layer's band edges are calculated apart, in the same functional on a k-mesh, and lined up by the potential at its inner atoms. They are the bulk material's, and lack a thin layer's confinement, though a monolayer's are those of the lone sheet. A crystal's have r²SCAN's shift from spin–orbit coupling, which nothing else has, and a glass's lie in the tails of its bands. Against 10 measured levels of dangling bonds at Si and SiC under SiO₂, HSE06 was 0.58 eV off on average (28% of the gap). That failed our check, as it did no better between like cases than predicting no change. On Si its +1/0 levels were on average 0.31 eV too low (28%), and its 0/−1 levels 0.13 eV too high (12%). On SiC those of a C adatom over a second-layer C, which may not be the measured centre, were 2.01 eV too high (62%). On the hollow site, which was tried afterwards, its +1/0 level was 0.43 eV too low (13%), and its 0/−1 level 0.92 eV too high (28%). Against 46 measured levels of main-group defects in bulk crystals, placed in the middle of such stacks' channels, HSE06 gave a value for 43, and was 0.13 eV off on average (7% of the gap). That missed our marks, but beat predicting no change between like cases. Against 24 measured levels of transition metals placed likewise, HSE06 was 0.18 eV off on average (13% of the gap). That passed our check. Against 9 measured levels in insulators, which are less surely assigned, HSE06 gave a value for 7, and was 0.54 eV off on average (8% of the insulator's calculated gap), mostly too low. That missed our marks, but beat predicting no change between like cases. Against 36 measured valence offsets at insulators, HSE06 was 0.73 eV off on average (36% of their size), mostly too low. That missed our marks, but beat predicting no change between like cases. HSE06's isotropic hyperfine couplings were a median of 22% from 9 measured ones. That missed our marks, but beat predicting no change between like cases. On Al₂O₃ on Al₀.₂₅Ga₀.₇₅N(0001): The disorder of so small a cell leaves a built-in field of about 0.6 V/nm in the film, in HSE06, which shifts its levels with depth. The Al₂O₃ has partly ordered, following the crystal, with its O in five planes, so it is no true glass, though its band edges are taken as the glass's."], "members": [{"member": "1.7 Å into the amorphous Al₂O₃ from interface 1, the Ga face, (0001), of Al₀.₂₅Ga₀.₇₅N under Al₂O₃ (at Al196, which was bonded to five O)", "note": "In HSE06 these two charges are never the lowest together.", "HSE06": 3.64, "HISS": 4.22, "TASK": 3.33}, {"member": "4.8 Å into the amorphous Al₂O₃ from interface 1, the Ga face, (0001), of Al₀.₂₅Ga₀.₇₅N under Al₂O₃ (at Al178, which was bonded to four O)", "note": "In HSE06 these two charges are never the lowest together.", "HSE06": 3.39, "HISS": 3.91, "TASK": 3.35, "r²SCAN": 2.9}], "agreement": {"margin": 0.05, "HISS against HSE06": {"on_each_member's_sign": {"agree": 2, "disagree": 0}, "on_each_pair's_order": {"agree": 1, "disagree": 0}, "mean_difference": 0.55, "mean_absolute_difference_as_percent_of_the_mean_size": 15.6, "mean_absolute_difference_in_changes_between_members_as_percent_of_their_mean_size": 24.0}, "TASK against HSE06": {"on_each_member's_sign": {"agree": 2, "disagree": 0}, "on_each_pair's_order": {"agree": 0, "disagree": 0, "too_close_to_tell": 1}, "mean_difference": -0.175, "mean_absolute_difference_as_percent_of_the_mean_size": 5.0, "mean_absolute_difference_in_changes_between_members_as_percent_of_their_mean_size": 108.0}}}, {"quantity": "the formation energy of charge 0, in eV, with atoms exchanged with their elements", "methods_and_checks": ["Plane-wave PAW DFT, with waves that fade out about a cutoff of 510 eV and end at 561, the one k-point (¼, ¼, ¼) and 0.01 eV of Gaussian smearing. The meta-GGA r²SCAN and the screened hybrid HSE06 each relaxed all the atoms, at a fixed lattice. Each cell is a periodic stack of 200 to 350 atoms or so, and a charge's images are corrected for in a model of layered dielectrics. Each charge has the lowest form that a search found near that site with the charge kept at the defect. Where a level lies outside the stack's gap, one of its charges is only metastable, and may lie several eV over a form that gives its carrier to the bands. A layer's band edges are calculated apart, in the same functional on a k-mesh, and lined up by the potential at its inner atoms. They are the bulk material's, and lack a thin layer's confinement, though a monolayer's are those of the lone sheet. A crystal's have r²SCAN's shift from spin–orbit coupling, which nothing else has, and a glass's lie in the tails of its bands. Against 10 measured levels of dangling bonds at Si and SiC under SiO₂, HSE06 was 0.58 eV off on average (28% of the gap). That failed our check, as it did no better between like cases than predicting no change. On Si its +1/0 levels were on average 0.31 eV too low (28%), and its 0/−1 levels 0.13 eV too high (12%). On SiC those of a C adatom over a second-layer C, which may not be the measured centre, were 2.01 eV too high (62%). On the hollow site, which was tried afterwards, its +1/0 level was 0.43 eV too low (13%), and its 0/−1 level 0.92 eV too high (28%). Against 46 measured levels of main-group defects in bulk crystals, placed in the middle of such stacks' channels, HSE06 gave a value for 43, and was 0.13 eV off on average (7% of the gap). That missed our marks, but beat predicting no change between like cases. Against 24 measured levels of transition metals placed likewise, HSE06 was 0.18 eV off on average (13% of the gap). That passed our check. Against 9 measured levels in insulators, which are less surely assigned, HSE06 gave a value for 7, and was 0.54 eV off on average (8% of the insulator's calculated gap), mostly too low. That missed our marks, but beat predicting no change between like cases. Against 36 measured valence offsets at insulators, HSE06 was 0.73 eV off on average (36% of their size), mostly too low. That missed our marks, but beat predicting no change between like cases. HSE06's isotropic hyperfine couplings were a median of 22% from 9 measured ones. That missed our marks, but beat predicting no change between like cases. On Al₂O₃ on Al₀.₂₅Ga₀.₇₅N(0001): The disorder of so small a cell leaves a built-in field of about 0.6 V/nm in the film, in HSE06, which shifts its levels with depth. The Al₂O₃ has partly ordered, following the crystal, with its O in five planes, so it is no true glass, though its band edges are taken as the glass's."], "members": [{"member": "1.7 Å into the amorphous Al₂O₃ from interface 1, the Ga face, (0001), of Al₀.₂₅Ga₀.₇₅N under Al₂O₃ (at Al196, which was bonded to five O)", "HSE06": 2.67, "HISS": 2.82, "r²SCAN": 2.76}, {"member": "2.2 Å into the amorphous Al₂O₃ from interface 1, the Ga face, (0001), of Al₀.₂₅Ga₀.₇₅N under Al₂O₃ (at Al230, which was bonded to five O)", "HSE06": 2.79, "HISS": 2.95, "r²SCAN": 2.86}, {"member": "2.8 Å into the amorphous Al₂O₃ from interface 1, the Ga face, (0001), of Al₀.₂₅Ga₀.₇₅N under Al₂O₃ (at Al189, which was bonded to six O)", "HSE06": 3.24, "HISS": 3.4, "r²SCAN": 3.28}, {"member": "4.8 Å into the amorphous Al₂O₃ from interface 1, the Ga face, (0001), of Al₀.₂₅Ga₀.₇₅N under Al₂O₃ (at Al178, which was bonded to four O)", "HSE06": 2.73, "HISS": 2.88, "r²SCAN": 2.82}], "agreement": {"margin": 0.05, "all methods": {"on_each_member's_sign": {"agree": 4, "disagree": 0}, "on_each_pair's_order": {"agree": 5, "disagree": 0, "too_close_to_tell": 1}}, "HISS against HSE06": {"on_each_member's_sign": {"agree": 4, "disagree": 0}, "on_each_pair's_order": {"agree": 6, "disagree": 0}, "mean_difference": 0.155, "mean_absolute_difference_as_percent_of_the_mean_size": 5.4, "mean_absolute_difference_in_changes_between_members_as_percent_of_their_mean_size": 2.3}, "r²SCAN against HSE06": {"on_each_member's_sign": {"agree": 4, "disagree": 0}, "on_each_pair's_order": {"agree": 5, "disagree": 0, "too_close_to_tell": 1}, "mean_difference": 0.0725, "mean_absolute_difference_as_percent_of_the_mean_size": 2.5, "mean_absolute_difference_in_changes_between_members_as_percent_of_their_mean_size": 9.6}}}, {"quantity": "the formation energy of charge −1, in eV, with atoms exchanged with their elements and the Fermi level at the valence edge of Al₀.₂₅Ga₀.₇₅N", "methods_and_checks": ["Plane-wave PAW DFT, with waves that fade out about a cutoff of 510 eV and end at 561, the one k-point (¼, ¼, ¼) and 0.01 eV of Gaussian smearing. The meta-GGA r²SCAN and the screened hybrid HSE06 each relaxed all the atoms, at a fixed lattice. Each cell is a periodic stack of 200 to 350 atoms or so, and a charge's images are corrected for in a model of layered dielectrics. Each charge has the lowest form that a search found near that site with the charge kept at the defect. Where a level lies outside the stack's gap, one of its charges is only metastable, and may lie several eV over a form that gives its carrier to the bands. A layer's band edges are calculated apart, in the same functional on a k-mesh, and lined up by the potential at its inner atoms. They are the bulk material's, and lack a thin layer's confinement, though a monolayer's are those of the lone sheet. A crystal's have r²SCAN's shift from spin–orbit coupling, which nothing else has, and a glass's lie in the tails of its bands. Against 10 measured levels of dangling bonds at Si and SiC under SiO₂, HSE06 was 0.58 eV off on average (28% of the gap). That failed our check, as it did no better between like cases than predicting no change. On Si its +1/0 levels were on average 0.31 eV too low (28%), and its 0/−1 levels 0.13 eV too high (12%). On SiC those of a C adatom over a second-layer C, which may not be the measured centre, were 2.01 eV too high (62%). On the hollow site, which was tried afterwards, its +1/0 level was 0.43 eV too low (13%), and its 0/−1 level 0.92 eV too high (28%). Against 46 measured levels of main-group defects in bulk crystals, placed in the middle of such stacks' channels, HSE06 gave a value for 43, and was 0.13 eV off on average (7% of the gap). That missed our marks, but beat predicting no change between like cases. Against 24 measured levels of transition metals placed likewise, HSE06 was 0.18 eV off on average (13% of the gap). That passed our check. Against 9 measured levels in insulators, which are less surely assigned, HSE06 gave a value for 7, and was 0.54 eV off on average (8% of the insulator's calculated gap), mostly too low. That missed our marks, but beat predicting no change between like cases. Against 36 measured valence offsets at insulators, HSE06 was 0.73 eV off on average (36% of their size), mostly too low. That missed our marks, but beat predicting no change between like cases. HSE06's isotropic hyperfine couplings were a median of 22% from 9 measured ones. That missed our marks, but beat predicting no change between like cases. On Al₂O₃ on Al₀.₂₅Ga₀.₇₅N(0001): The disorder of so small a cell leaves a built-in field of about 0.6 V/nm in the film, in HSE06, which shifts its levels with depth. The Al₂O₃ has partly ordered, following the crystal, with its O in five planes, so it is no true glass, though its band edges are taken as the glass's."], "members": [{"member": "1.7 Å into the amorphous Al₂O₃ from interface 1, the Ga face, (0001), of Al₀.₂₅Ga₀.₇₅N under Al₂O₃ (at Al196, which was bonded to five O)", "HSE06": 7.38, "HISS": 8.23}, {"member": "4.8 Å into the amorphous Al₂O₃ from interface 1, the Ga face, (0001), of Al₀.₂₅Ga₀.₇₅N under Al₂O₃ (at Al178, which was bonded to four O)", "HSE06": 6.92, "HISS": 7.61, "r²SCAN": 6.34}], "agreement": {"margin": 0.05, "all methods": {"on_each_member's_sign": {"agree": 2, "disagree": 0}, "on_each_pair's_order": {"agree": 1, "disagree": 0}}, "HISS against HSE06": {"on_each_member's_sign": {"agree": 2, "disagree": 0}, "on_each_pair's_order": {"agree": 1, "disagree": 0}, "mean_difference": 0.77, "mean_absolute_difference_as_percent_of_the_mean_size": 10.8, "mean_absolute_difference_in_changes_between_members_as_percent_of_their_mean_size": 34.8}}}, {"quantity": "the formation energy of charge −2, in eV, with atoms exchanged with their elements and the Fermi level at the valence edge of Al₀.₂₅Ga₀.₇₅N", "methods_and_checks": ["Plane-wave PAW DFT, with waves that fade out about a cutoff of 510 eV and end at 561, the one k-point (¼, ¼, ¼) and 0.01 eV of Gaussian smearing. The meta-GGA r²SCAN and the screened hybrid HSE06 each relaxed all the atoms, at a fixed lattice. Each cell is a periodic stack of 200 to 350 atoms or so, and a charge's images are corrected for in a model of layered dielectrics. Each charge has the lowest form that a search found near that site with the charge kept at the defect. Where a level lies outside the stack's gap, one of its charges is only metastable, and may lie several eV over a form that gives its carrier to the bands. A layer's band edges are calculated apart, in the same functional on a k-mesh, and lined up by the potential at its inner atoms. They are the bulk material's, and lack a thin layer's confinement, though a monolayer's are those of the lone sheet. A crystal's have r²SCAN's shift from spin–orbit coupling, which nothing else has, and a glass's lie in the tails of its bands. Against 10 measured levels of dangling bonds at Si and SiC under SiO₂, HSE06 was 0.58 eV off on average (28% of the gap). That failed our check, as it did no better between like cases than predicting no change. On Si its +1/0 levels were on average 0.31 eV too low (28%), and its 0/−1 levels 0.13 eV too high (12%). On SiC those of a C adatom over a second-layer C, which may not be the measured centre, were 2.01 eV too high (62%). On the hollow site, which was tried afterwards, its +1/0 level was 0.43 eV too low (13%), and its 0/−1 level 0.92 eV too high (28%). Against 46 measured levels of main-group defects in bulk crystals, placed in the middle of such stacks' channels, HSE06 gave a value for 43, and was 0.13 eV off on average (7% of the gap). That missed our marks, but beat predicting no change between like cases. Against 24 measured levels of transition metals placed likewise, HSE06 was 0.18 eV off on average (13% of the gap). That passed our check. Against 9 measured levels in insulators, which are less surely assigned, HSE06 gave a value for 7, and was 0.54 eV off on average (8% of the insulator's calculated gap), mostly too low. That missed our marks, but beat predicting no change between like cases. Against 36 measured valence offsets at insulators, HSE06 was 0.73 eV off on average (36% of their size), mostly too low. That missed our marks, but beat predicting no change between like cases. HSE06's isotropic hyperfine couplings were a median of 22% from 9 measured ones. That missed our marks, but beat predicting no change between like cases. On Al₂O₃ on Al₀.₂₅Ga₀.₇₅N(0001): The disorder of so small a cell leaves a built-in field of about 0.6 V/nm in the film, in HSE06, which shifts its levels with depth. The Al₂O₃ has partly ordered, following the crystal, with its O in five planes, so it is no true glass, though its band edges are taken as the glass's."], "members": [{"member": "1.7 Å into the amorphous Al₂O₃ from interface 1, the Ga face, (0001), of Al₀.₂₅Ga₀.₇₅N under Al₂O₃ (at Al196, which was bonded to five O)", "HSE06": 11.02, "HISS": 12.44}, {"member": "4.8 Å into the amorphous Al₂O₃ from interface 1, the Ga face, (0001), of Al₀.₂₅Ga₀.₇₅N under Al₂O₃ (at Al178, which was bonded to four O)", "HSE06": 10.31, "HISS": 11.52, "r²SCAN": 9.24}], "agreement": {"margin": 0.05, "all methods": {"on_each_member's_sign": {"agree": 2, "disagree": 0}, "on_each_pair's_order": {"agree": 1, "disagree": 0}}, "HISS against HSE06": {"on_each_member's_sign": {"agree": 2, "disagree": 0}, "on_each_pair's_order": {"agree": 1, "disagree": 0}, "mean_difference": 1.31, "mean_absolute_difference_as_percent_of_the_mean_size": 12.3, "mean_absolute_difference_in_changes_between_members_as_percent_of_their_mean_size": 29.6}}}]}